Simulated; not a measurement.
{"formula": "Pd8AlSe2", "space_group": "C2/m", "property": "electric field gradients and quadrupole couplings", "method": {"name": "r²SCAN", "program": "dft", "known_error": "In our tests on 74 crystals, 83 quadrupole couplings of various elements lay typically 10% from the measured ones, and within 25% four times in five, though small ones can be far off."}, "notes": ["The gradients are for atoms at rest. Vzz is the tensor's principal value of largest size. A coupling is the size of eQVzz/h, for the isotope's tabulated quadrupole moment Q (Stone, IAEA, INDC(NDS)-0833, 2021). A site's number counts its element's sites in the structure's order."], "caution": "Some of these results are doubtful; see the notes after them.", "structure": {"cell": {"a": 14.287, "b": 4.131, "c": 6.371, "beta": 114.08}, "sites": [["Pd", "4i", 0.0894, 0, 0.452], ["Pd", "4i", 0.1738, 0, 0.9608], ["Pd", "4i", 0.3232, 0, 0.722], ["Pd", "4i", 0.468, 0, 0.1912], ["Al", "2a", 0, 0, 0], ["Se", "4i", 0.3268, 0, 0.3272]], "relaxed_in": "r²SCAN", "starting_structure": "a calculated one from the Alexandria database"}, "values": {"sites": {"Pd1": {"Vzz_1e21_V_per_m2": null}, "Pd2": {"Vzz_1e21_V_per_m2": null}, "Pd3": {"Vzz_1e21_V_per_m2": null}, "Pd4": {"Vzz_1e21_V_per_m2": null}, "Al": {"Vzz_1e21_V_per_m2": 1.75, "asymmetry": 0.44, "Vzz_axis": "at 88° to its shortest bond (to Pd)", "isotope": "27Al", "quadrupole_coupling_size_MHz": 6.21, "highest_NQR_line_MHz": 1.8}, "Se": {"Vzz_1e21_V_per_m2": 4.31, "asymmetry": 0.62}}}, "ground_state": {"method": "r²SCAN", "program": "dft", "energy_above_hull_meV_per_atom": 52, "magnetic_order": "none"}, "notes_on_the_results": {"notes": ["In 10²¹ V/m², Vzz comes out as −5.21 (asymmetry 0.02) at Pd1, +2.12 (asymmetry 0.66) at Pd2, +1.3 (asymmetry 0.09) at Pd3 and −3.93 (asymmetry 0.38) at Pd4. That isn't given as a value, since it's what is left of large parts that cancel, on which our codes have disagreed.", "By Löwdin's projections, Al's p orbital along the axis of Vzz holds 0.70 electrons, and the two across it 0.74 each on average. These counts move charge from anions to cations, so they compare only between sites with like neighbours, and to about 0.03 electron. In our tests an imbalance of under 0.2 electron followed the gradient poorly.", "At Se, a coarser mesh of k-points may change the gradient by up to a quarter, or by 0.04 × 10²¹ V/m² where it is small.", "The remaining notes are on the crystal's structure and ground state.", "Started from a learned potential's guess instead, DFT relaxes the crystal into another form, with space group C2/m and 15.76 Å³ per atom, which is 11 meV per atom lower, and which the energy above the hull doesn't count."]}, "run_times": {"this_property": ["r²SCAN single point with electric field gradients, 2 runs (11 atoms): 13 s (512 k-points) and 23 s (1,152 k-points) on 16 vCPUs (AMD EPYC).", "r²SCAN single point (11 atoms, 512 k-points): 22 s on 16 vCPUs (AMD EPYC).", "Together these used 15 vCPU-minutes."]}}